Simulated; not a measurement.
{"series": "Al0.75Sc0.25N with 1 X on cation sites, in a cell of 48 formula units, stress-free", "what_changes": "the element X", "about": "These values are gathered from the members' own records, and the series may have further members that aren't given here. A pair of members is compared in the methods that have both. The methods disagree on it if two put it in opposite orders, each by more than any stated margin, and it's otherwise too close to tell if one is within that margin. Signs are counted likewise. A percentage is null where the mean size is within the margin. Agreement between methods doesn't show that they're right.", "quantities": [{"quantity": "the rock salt phase's energy over the wurtzite phase's, in meV per formula unit", "methods_and_checks": ["DFT, from structures that the learned potential PET-MAD proposed. Each semilocal functional has its own relaxations, and any other method is a single point on those of r²SCAN+rVV10. Rock salt's cations are always quasi-random. The nearest checks against measurements follow, for r²SCAN+rVV10. The dopant's share past which rock salt is lower than wurtzite, against where it first appears in films: 33% off on 4 values (mark 25%). This missed our marks. It's 49% against 35 to 40% in AlScN, 37% against 58% in ZnMgO, and 19% against 30% in AlCrN."], "members": [{"member": "B", "r²SCAN+rVV10": 165.9, "r²SCAN": 207.9, "PBEsol": 87.9, "LDA": 68.6, "HSE06": 169.5}, {"member": "Y", "r²SCAN+rVV10": 170.2, "r²SCAN": 214.7, "PBEsol": 86.9, "LDA": 67.3, "HSE06": 173.4}, {"member": "La", "r²SCAN+rVV10": 218.3, "r²SCAN": 261.9, "PBEsol": 130.7, "LDA": 113.7, "HSE06": 221.6}, {"member": "Lu", "r²SCAN+rVV10": 159.8, "r²SCAN": 204.8, "PBEsol": 77.8, "LDA": 57.1, "HSE06": 165.4}, {"member": "Gd", "r²SCAN+rVV10": 183.3, "r²SCAN": 227.8, "PBEsol": 98.9, "LDA": 79.7, "HSE06": 187.5}, {"member": "In", "r²SCAN+rVV10": 174.8, "r²SCAN": 219.8, "PBEsol": 93.9, "LDA": 73.7, "HSE06": 179.9}], "agreement": {"margin": 2.0, "all methods": {"on_each_member's_sign": {"agree": 6, "disagree": 0}, "on_each_pair's_order": {"agree": 14, "disagree": 0, "too_close_to_tell": 1}}, "r²SCAN against r²SCAN+rVV10": {"on_each_member's_sign": {"agree": 6, "disagree": 0}, "on_each_pair's_order": {"agree": 15, "disagree": 0}, "mean_difference": 44.1, "mean_absolute_difference_as_percent_of_the_mean_size": 24.7, "mean_absolute_difference_in_changes_between_members_as_percent_of_their_mean_size": 5.5}, "PBEsol against r²SCAN+rVV10": {"on_each_member's_sign": {"agree": 6, "disagree": 0}, "on_each_pair's_order": {"agree": 14, "disagree": 0, "too_close_to_tell": 1}, "mean_difference": -82.7, "mean_absolute_difference_as_percent_of_the_mean_size": 46.3, "mean_absolute_difference_in_changes_between_members_as_percent_of_their_mean_size": 17.1}, "LDA against r²SCAN+rVV10": {"on_each_member's_sign": {"agree": 6, "disagree": 0}, "on_each_pair's_order": {"agree": 14, "disagree": 0, "too_close_to_tell": 1}, "mean_difference": -102.0, "mean_absolute_difference_as_percent_of_the_mean_size": 57.1, "mean_absolute_difference_in_changes_between_members_as_percent_of_their_mean_size": 12.7}, "HSE06 against r²SCAN+rVV10": {"on_each_member's_sign": {"agree": 6, "disagree": 0}, "on_each_pair's_order": {"agree": 15, "disagree": 0}, "mean_difference": 4.17, "mean_absolute_difference_as_percent_of_the_mean_size": 2.3, "mean_absolute_difference_in_changes_between_members_as_percent_of_their_mean_size": 5.2}}}, {"quantity": "the wurtzite phase's gap, in eV", "methods_and_checks": ["DFT, from structures that the learned potential PET-MAD proposed. Each semilocal functional has its own relaxations, and any other method is a single point on those of r²SCAN+rVV10. The gap counts a defect's level. The nearest checks against measurements follow. The HSE06 gap, against AlScN, AlBN, AlYN and ZnMgO films: 12% off on 13 values (mark 10%); the changes are 39% off; 7 of 8 go the right way. This missed our marks."], "members": [{"member": "B", "r²SCAN+rVV10": 3.79, "r²SCAN": 3.82, "PBEsol": 3.31, "LDA": 3.27, "HSE06": 4.7}, {"member": "Y", "r²SCAN+rVV10": 3.91, "r²SCAN": 3.94, "PBEsol": 3.41, "LDA": 3.39, "HSE06": 4.76}, {"member": "La", "r²SCAN+rVV10": 3.63, "r²SCAN": 3.66, "PBEsol": 3.17, "LDA": 3.17, "HSE06": 4.51}, {"member": "Lu", "r²SCAN+rVV10": 3.92, "r²SCAN": 3.95, "PBEsol": 3.43, "LDA": 3.4, "HSE06": 4.79}, {"member": "Gd", "r²SCAN+rVV10": 3.9, "r²SCAN": 3.93, "PBEsol": 3.41, "LDA": 3.39, "HSE06": 4.75}, {"member": "In", "r²SCAN+rVV10": 3.97, "r²SCAN": 4.0, "PBEsol": 3.48, "LDA": 3.46, "HSE06": 4.84}], "agreement": {"margin": 0.03, "all methods": {"on_each_member's_sign": {"agree": 6, "disagree": 0}, "on_each_pair's_order": {"agree": 12, "disagree": 0, "too_close_to_tell": 3}}, "r²SCAN against r²SCAN+rVV10": {"on_each_member's_sign": {"agree": 6, "disagree": 0}, "on_each_pair's_order": {"agree": 12, "disagree": 0, "too_close_to_tell": 3}, "mean_difference": 0.03, "mean_absolute_difference_as_percent_of_the_mean_size": 0.8, "mean_absolute_difference_in_changes_between_members_as_percent_of_their_mean_size": 0.0}, "PBEsol against r²SCAN+rVV10": {"on_each_member's_sign": {"agree": 6, "disagree": 0}, "on_each_pair's_order": {"agree": 12, "disagree": 0, "too_close_to_tell": 3}, "mean_difference": -0.485, "mean_absolute_difference_as_percent_of_the_mean_size": 12.6, "mean_absolute_difference_in_changes_between_members_as_percent_of_their_mean_size": 11.0}, "LDA against r²SCAN+rVV10": {"on_each_member's_sign": {"agree": 6, "disagree": 0}, "on_each_pair's_order": {"agree": 12, "disagree": 0, "too_close_to_tell": 3}, "mean_difference": -0.507, "mean_absolute_difference_as_percent_of_the_mean_size": 13.1, "mean_absolute_difference_in_changes_between_members_as_percent_of_their_mean_size": 16.2}, "HSE06 against r²SCAN+rVV10": {"on_each_member's_sign": {"agree": 6, "disagree": 0}, "on_each_pair's_order": {"agree": 12, "disagree": 0, "too_close_to_tell": 3}, "mean_difference": 0.872, "mean_absolute_difference_as_percent_of_the_mean_size": 22.6, "mean_absolute_difference_in_changes_between_members_as_percent_of_their_mean_size": 18.6}}}, {"quantity": "the barrier to uniform reversal by the layered hexagonal structure, in meV per formula unit", "methods_and_checks": ["DFT, from structures that the learned potential PET-MAD proposed. Each semilocal functional has its own relaxations, and any other method is a single point on those of r²SCAN+rVV10. A barrier is its top over the starting state, so it leaves out the larger climb from any lower structure on the way. Barriers have no measured values. The nearest checks against measurements follow, for r²SCAN+rVV10. The steepest slope of a uniform reversal's energy against its polarisation, in stress-free cells, against alloy films' coercive fields: 4.0 times as large on 9 values (mark 50%). This missed our marks. In clamped AlScN it's 6 times. Films switch by nuclei and moving walls. That slope's relative changes, against those of coercive fields: the changes are 39% off; 12 of 14 go the right way. This met our marks."], "members": [{"member": "B", "r²SCAN+rVV10": 119.5, "r²SCAN": 128.6, "PBEsol": 88.9, "LDA": 83.5, "HSE06": 118.2}, {"member": "Y", "r²SCAN+rVV10": 122.8, "r²SCAN": 132.0, "PBEsol": 89.4, "LDA": 84.3, "HSE06": 120.2}, {"member": "La", "r²SCAN+rVV10": 143.4, "r²SCAN": 152.7, "PBEsol": 106.2, "LDA": 101.7, "HSE06": 140.1}, {"member": "Lu", "r²SCAN+rVV10": 118.6, "r²SCAN": 128.0, "PBEsol": 86.4, "LDA": 80.9, "HSE06": 117.2}, {"member": "Gd", "r²SCAN+rVV10": 128.0, "r²SCAN": 137.4, "PBEsol": 93.8, "LDA": 88.7, "HSE06": 125.8}, {"member": "In", "r²SCAN+rVV10": 128.6, "r²SCAN": 138.1, "PBEsol": 96.0, "LDA": 90.6, "HSE06": 127.0}], "agreement": {"margin": 2.0, "all methods": {"on_each_member's_sign": {"agree": 6, "disagree": 0}, "on_each_pair's_order": {"agree": 12, "disagree": 0, "too_close_to_tell": 3}}, "r²SCAN against r²SCAN+rVV10": {"on_each_member's_sign": {"agree": 6, "disagree": 0}, "on_each_pair's_order": {"agree": 13, "disagree": 0, "too_close_to_tell": 2}, "mean_difference": 9.32, "mean_absolute_difference_as_percent_of_the_mean_size": 7.3, "mean_absolute_difference_in_changes_between_members_as_percent_of_their_mean_size": 1.7}, "PBEsol against r²SCAN+rVV10": {"on_each_member's_sign": {"agree": 6, "disagree": 0}, "on_each_pair's_order": {"agree": 12, "disagree": 0, "too_close_to_tell": 3}, "mean_difference": -33.4, "mean_absolute_difference_as_percent_of_the_mean_size": 26.3, "mean_absolute_difference_in_changes_between_members_as_percent_of_their_mean_size": 25.4}, "LDA against r²SCAN+rVV10": {"on_each_member's_sign": {"agree": 6, "disagree": 0}, "on_each_pair's_order": {"agree": 12, "disagree": 0, "too_close_to_tell": 3}, "mean_difference": -38.5, "mean_absolute_difference_as_percent_of_the_mean_size": 30.4, "mean_absolute_difference_in_changes_between_members_as_percent_of_their_mean_size": 21.6}, "HSE06 against r²SCAN+rVV10": {"on_each_member's_sign": {"agree": 6, "disagree": 0}, "on_each_pair's_order": {"agree": 12, "disagree": 0, "too_close_to_tell": 3}, "mean_difference": -2.07, "mean_absolute_difference_as_percent_of_the_mean_size": 1.6, "mean_absolute_difference_in_changes_between_members_as_percent_of_their_mean_size": 9.1}}}, {"quantity": "the barrier on the lowest free path found, in meV per formula unit", "methods_and_checks": ["DFT, from structures that the learned potential PET-MAD proposed. Each semilocal functional has its own relaxations, and any other method is a single point on those of r²SCAN+rVV10. A barrier is its top over the starting state, so it leaves out the larger climb from any lower structure on the way. On a free path the rows of atoms needn't reverse in step, so its barrier depends on the cell's size. The main method is r²SCAN+rVV10. The other methods have only the saddle that is highest in the main one. Barriers have no measured values. The nearest checks against measurements follow, for r²SCAN+rVV10. The steepest slope of a uniform reversal's energy against its polarisation, in stress-free cells, against alloy films' coercive fields: 4.0 times as large on 9 values (mark 50%). This missed our marks. In clamped AlScN it's 6 times. Films switch by nuclei and moving walls. That slope's relative changes, against those of coercive fields: the changes are 39% off; 12 of 14 go the right way. This met our marks."]}, {"quantity": "the polarisation that reverses by the layered hexagonal structure, in μC/cm²", "methods_and_checks": ["DFT, from structures that the learned potential PET-MAD proposed. Each semilocal functional has its own relaxations, and any other method is a single point on those of r²SCAN+rVV10. The nearest checks against measurements follow, for r²SCAN+rVV10. The polarisation, against the remanent one of AlScN, AlBN, AlYN, AlGdN, GaScN and ZnMgO films: 7% off on 15 values (mark 10%); the changes are 37% off; 6 of 6 go the right way. This met our marks."], "members": [{"member": "B", "r²SCAN+rVV10": 116.5, "r²SCAN": 117.0, "PBEsol": 115.1, "LDA": 116.1}, {"member": "Y", "r²SCAN+rVV10": 116.0, "r²SCAN": 116.3, "PBEsol": 114.6, "LDA": 115.6}, {"member": "La", "r²SCAN+rVV10": 116.7, "r²SCAN": 116.9, "PBEsol": 115.3, "LDA": 116.4}, {"member": "Lu", "r²SCAN+rVV10": 116.1, "r²SCAN": 116.4, "PBEsol": 114.7, "LDA": 115.7}, {"member": "Gd", "r²SCAN+rVV10": 116.3, "r²SCAN": 116.5, "PBEsol": 114.8, "LDA": 115.9}, {"member": "In", "r²SCAN+rVV10": 117.6, "r²SCAN": 117.9, "PBEsol": 116.5, "LDA": 117.7}], "agreement": {"margin": 0.3, "all methods": {"on_each_member's_sign": {"agree": 6, "disagree": 0}, "on_each_pair's_order": {"agree": 10, "disagree": 0, "too_close_to_tell": 5}}, "r²SCAN against r²SCAN+rVV10": {"on_each_member's_sign": {"agree": 6, "disagree": 0}, "on_each_pair's_order": {"agree": 10, "disagree": 0, "too_close_to_tell": 5}, "mean_difference": 0.3, "mean_absolute_difference_as_percent_of_the_mean_size": 0.3, "mean_absolute_difference_in_changes_between_members_as_percent_of_their_mean_size": 18.0}, "PBEsol against r²SCAN+rVV10": {"on_each_member's_sign": {"agree": 6, "disagree": 0}, "on_each_pair's_order": {"agree": 10, "disagree": 0, "too_close_to_tell": 5}, "mean_difference": -1.37, "mean_absolute_difference_as_percent_of_the_mean_size": 1.2, "mean_absolute_difference_in_changes_between_members_as_percent_of_their_mean_size": 20.0}, "LDA against r²SCAN+rVV10": {"on_each_member's_sign": {"agree": 6, "disagree": 0}, "on_each_pair's_order": {"agree": 10, "disagree": 0, "too_close_to_tell": 5}, "mean_difference": -0.3, "mean_absolute_difference_as_percent_of_the_mean_size": 0.3, "mean_absolute_difference_in_changes_between_members_as_percent_of_their_mean_size": 28.0}}}]}